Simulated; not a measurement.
{"formula": "Sr3Ag3Ga", "space_group": "C2/m", "property": "relaxed structure and formation energy", "method": {"name": "r²SCAN", "program": "dft", "known_error": "On alloys and other crystals with few anions or none in our tests, it missed measured formation enthalpies by 0.05 eV per atom and volumes by 1.5% on average. Its competing phases and elements may have used any of our builds. Put on one zero, their energies agreed within 0.13 meV per atom in nine of ten, but about one magnetic run in fifty ended in another state."}, "notes": ["A learned potential took the relaxation's first steps, and DFT finished it. No distortion of lower symmetry was looked for, except any that an order of spins or orbitals brings, so the crystal may be unstable against one.", "The hull is built from a list of measured and predicted phases of these elements, in the same method. Most of those were relaxed by a learned potential and then loosely by DFT, which in a few left the potential's cell as it was.", "In our tests the cohesive energies of 22 transition metals missed by 0.4 eV per atom on average, and a compound carries its elements' errors in proportion.", "The states at the Fermi level are averaged over about 0.1 eV.", "A label such as Sr1 counts that element's sites, in the structure's order.", "The formation energy is relative to fcc Sr (ferromagnetic in r²SCAN, unlike the real metal; the moments lower that metal by about 8 meV per Sr atom), fcc Ag and α-Ga.", "Our list of phases has no other structure of this formula, so none was compared."], "values": {"formation_energy_eV_per_atom": -0.313, "energy_above_hull_meV_per_atom": 42, "cohesive_energy_eV_per_atom": 2.72, "band_gap_eV": 0.0, "states_at_fermi_level_per_eV_per_atom": 0.64, "unenhanced_sommerfeld_coefficient_mJ_per_K2_per_mol_of_atoms": 1.52, "density_g_per_cm3": 5.39, "volume_Å3_per_atom": 28.89, "magnetic_order": "none", "dimensions_of_bonding": 3, "is_polar": false, "nearest_neighbours_Å": {"Ag–Ga": 2.64, "Ag–Ag": 2.84, "Sr–Ag": 3.27}, "neighbours": {"Sr1": "7 Ag at 3.27 to 3.57 Å, 4 Ga (2 at 3.35 and 2 at 3.39 Å) and 4 Sr (1 at 3.87, 1 at 4.05 and 2 at 4.09 Å)", "Sr2": "7 Ag at 3.35 to 3.49 Å and 6 Sr at 4.03 to 4.18 Å", "Sr3": "6 Ag (3 at 3.31, 2 at 3.42 and 1 at 3.45 Å), 2 Ga at 3.50 Å and 6 Sr at 4.04 to 4.18 Å", "Ag1": "3 Ga (2 at 2.64 and 1 at 2.88 Å), 1 Ag at 3.19 Å and 6 Sr at 3.27 to 3.57 Å", "Ag2": "2 Ag at 2.84 and 2.85 Å (116° apart) and 7 Sr at 3.35 to 3.44 Å", "Ag3": "1 Ga at 2.78 Å, 1 Ag at 2.84 Å (Ga–Ag–Ag 118°) and 7 Sr at 3.31 to 3.49 Å", "Ga": "4 Ag (2 at 2.64, 1 at 2.78 and 1 at 2.88 Å) and 6 Sr (2 at 3.35, 2 at 3.39 and 2 at 3.50 Å)"}, "shortest_distances_of_other_pairs_Å": {"Ga–Ga": 3.93}, "lowest_mixture_of_other_formulas": [{"formula": "SrAg", "space_group": "Pnma", "share_of_atoms": 0.571, "formation_energy_eV_per_atom": -0.289, "structure_is_from": "the Materials Project"}, {"formula": "SrAg2", "space_group": "Imma", "share_of_atoms": 0.214, "formation_energy_eV_per_atom": -0.287, "structure_is_from": "the Materials Project"}, {"formula": "SrGa2", "space_group": "P6/mmm", "share_of_atoms": 0.214, "formation_energy_eV_per_atom": -0.602, "structure_is_from": "the Materials Project"}], "energy_above_that_mixture_meV_per_atom": 42}, "structure": {"cell": {"a": 11.596, "b": 4.657, "c": 15.953, "beta": 110.12}, "sites": [["Sr", "4i", 0.0376, 0, 0.3908], ["Sr", "4i", 0.1034, 0, 0.9211], ["Sr", "4i", 0.2529, 0, 0.2375], ["Ag", "4i", 0.3534, 0, 0.4587], ["Ag", "4i", 0.3956, 0, 0.9201], ["Ag", "4i", 0.4479, 0, 0.7586], ["Ga", "4i", 0.2502, 0, 0.5993]], "relaxed_in": "r²SCAN", "before_relaxation": {"source": "a calculated one from the Alexandria database", "space_group": "C2/m", "cell": {"a": 11.764, "b": 4.642, "c": 16.007, "beta": 109.93}, "sites": [["Sr", "4i", 0.0351, 0, 0.389], ["Sr", "4i", 0.1035, 0, 0.9213], ["Sr", "4i", 0.2507, 0, 0.2362], ["Ag", "4i", 0.36, 0, 0.4585], ["Ag", "4i", 0.3929, 0, 0.9209], ["Ag", "4i", 0.4532, 0, 0.7599], ["Ga", "4i", 0.2541, 0, 0.5995]]}}, "notes_on_the_results": {"notes": ["No lower state came from starting with parallel spins. The first, coarse run had moments, which died in the relaxation."]}, "run_times": {"relaxation_and_ground_state": ["The learned potential PET-MAD, first guess at the structure, which DFT may not use (14 atoms): 9 s on 4 vCPUs (Intel Xeon).", "r²SCAN single point (14 atoms, 25 k-points, spin-polarised): 50 s on 4 vCPUs (Intel Xeon).", "r²SCAN single point, 4 runs (14 atoms): from 6 s (108 k-points, light settings) to 25 s (288 k-points) on 16 vCPUs, summing to 59 s.", "r²SCAN relaxation (14 atoms, 120 k-points, spin-polarised, 5 steps): 32 s on 16 vCPUs (AMD EPYC).", "r²SCAN single point with band energies (14 atoms, 120 k-points, bands at 168 k-points): 31 s on 16 vCPUs (Intel Xeon).", "Together these used 36 vCPU-minutes."]}}